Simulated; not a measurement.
{"formula": "CaF2", "space_group": "Fm-3m", "property": "shifts of the vibrations at Γ with pressure", "method": {"name": "harmonic modes at Γ, from force constants by perturbation theory in r²SCAN, in cells with 2% less and more volume, with the shape and atoms relaxed", "program": "The DFT code, with our own scripts for the modes and their slopes", "known_error": "In our tests on 14 insulators without moments, half of 62 measured slopes, all under 10 cm⁻¹ per GPa, were met within 0.4, and nine in ten within 1.1."}, "notes": ["A Grüneisen parameter is −d ln ν/d ln V, and a slope is that times the frequency over the bulk modulus, both at zero pressure and 0 K.", "Polar modes are taken at their transverse frequencies.", "In our tests, two codes' Grüneisen parameters differed by up to 0.15 for lines above 170 cm⁻¹, and mostly by up to 0.4 for those from 90 to 150, and none under 90 was compared.", "The remaining notes are on the crystal's structure and ground state.", "The gap of a halide in r²SCAN is typically 25 to 35% too narrow, by our tests."], "caution": "The crystal's structure or ground state is in some doubt; see the notes after the results.", "structure": {"cell": {"a": 5.439}, "sites": [["Ca", "4a", 0, 0, 0], ["F", "8c", 0.25, 0.25, 0.25]], "relaxed_in": "r²SCAN", "starting_structure": "a measured one from the Crystallography Open Database"}, "values": {"highest_mode_slope_cm-1_per_GPa": 5.8, "highest_mode_gruneisen_parameter": 1.57, "least_gruneisen_parameter_of_modes_from_50_cm-1": 1.57, "modes": [{"frequency_cm-1": 262, "symmetry": "T1u", "allowed_in": "infrared", "gruneisen_parameter": 2.58, "slope_cm-1_per_GPa": 7.5, "kinetic_energy_and_motion": "F 51%, Ca 49%; stretches Ca–F"}, {"frequency_cm-1": 328, "symmetry": "T2g", "allowed_in": "Raman", "gruneisen_parameter": 1.57, "slope_cm-1_per_GPa": 5.8, "kinetic_energy_and_motion": "F 100%"}], "bulk_modulus_GPa": 90}, "measured": ["Measured: bulk modulus 86.3 GPa (isothermal).", "Measured: bulk modulus 82.71 GPa (single crystal).", "Measured: bulk modulus 82.7 GPa (cubic, single crystal)."], "ground_state": {"method": "r²SCAN", "program": "dft", "energy_above_hull_meV_per_atom": 0, "magnetic_order": "none"}, "notes_on_the_results": {"notes": ["A separate calculation of its harmonic spectrum, by frozen waves, found no imaginary mode at its own wavevectors.", "The remaining notes are on the crystal's structure and ground state.", "Only estimates put some other structures of this formula higher, so one may still be lower. They rest partly on a stored DFT result in the DFT code's r²SCAN+rVV10, shifted by a fit to the scale of the DFT code's r²SCAN, and partly on a structure that a learned potential relaxed, and DFT didn't."]}, "run_times": {"this_property": ["r²SCAN relaxation in a fixed cell, 3 runs (3 atoms, 1,024 k-points, 1 step): 2 to 4 s each on 4 vCPUs, summing to 8 s.", "r²SCAN DFPT Γ-point phonons with their ground state, 3 runs (3 atoms, 6×6×6 k-mesh): 7 to 8 s each on 4 vCPUs (AMD EPYC), summing to 23 s.", "Together these used 2.1 vCPU-minutes."]}}